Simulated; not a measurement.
{"formula": "CsPr(SO4)2", "space_group": "Pnna", "property": "band gap under pressure", "method": {"name": "r²SCAN, from cells of slightly less and more volume with the shape and atoms relaxed, at 0 K", "program": "our DFT code", "known_error": "In our tests of r²SCAN on nine mostly stiff crystals without moments, the gap's dE/d ln V was on average 1.0 eV from the measured one and its dE/dP 7 meV per GPa, though a soft crystal's error per GPa can be many times that; none of those tests used our PAW files with 4f in the core."}, "notes": ["With 4f held in the core, the band edges are those of the other electrons, and the real crystal may have a 4f level between them.", "The remaining notes are on the crystal's structure and ground state.", "Pr is calculated as trivalent, with its 4f electrons held in the core, so their moment and levels are left out. Its PAW file is pslibrary's, regenerated with an added f projector that was set by agreement with VASP.", "Pr's filled 4f level can really lie above the anions' bands, and narrow the gap greatly.", "The gap in r²SCAN is usually too narrow, unless a real 4f level lies inside it."], "structure": {"cell": {"a": 9.636, "b": 14.142, "c": 5.493}, "sites": [["Cs", "4d", 0.0771, 0.25, 0.25], ["Pr", "4c", 0.25, 0, 0.6768], ["S", "8e", 0.0856, 0.5851, 0.2629], ["O", "8e", 0.0619, 0.1138, 0.776], ["O", "8e", 0.0956, 0.0166, 0.3033], ["O", "8e", 0.1523, 0.6025, 0.5008], ["O", "8e", 0.1576, 0.6387, 0.0672]], "relaxed_in": "r²SCAN", "starting_structure": "a measured one from the Crystallography Open Database"}, "values": {"gap_slope_with_pressure_meV_per_GPa": 57.6, "gap_slope_with_log_volume_eV": -1.64, "least_direct_gap_slope_with_log_volume_eV": -1.64, "hydrostatic_bulk_modulus_GPa": 28.5}, "ground_state": {"method": "r²SCAN", "program": "our DFT code", "energy_above_hull_meV_per_atom": 0, "band_gap_eV": 6.09, "magnetic_order_without_4f_moments": "none"}, "notes_on_the_results": {"notes": ["With 2% less and more volume (steps of 0.02 in ln V), and the shape and atoms relaxed, the pressure changes by +0.61 and −0.53 GPa, which is a bulk modulus of 28.5 GPa. Each 1% of volume changes a by 0.22%, b by 0.66% and c by 0.12%.", "The r²SCAN gap changes by +33 meV when squeezed and by −33 meV when stretched, so dE/d ln V is −1.64 eV and dE/dP is 57.6 meV per GPa.", "The gap stays direct, so the least direct gap has nearly the same slope."]}, "run_times": {"this_property": ["Our DFT code, r²SCAN relaxation in a fixed cell, 8 runs (48 atoms, 60 k-points): from 32 s (3 steps) to 1.9 min (6 steps) on 16 vCPUs, summing to 7.7 min.", "Our DFT code, r²SCAN single point with band energies, 3 runs (48 atoms, 16 k-points): from 26 s (bands at 30 k-points) to 55 s (bands at 48 k-points) on 16 vCPUs (Intel Xeon), summing to 2.2 min.", "Together these used 2.6 vCPU-hours."]}}